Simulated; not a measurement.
{"formula": "RbCuMnS2", "space_group": "I-4m2", "property": "electric field gradients and quadrupole couplings", "method": {"name": "r²SCAN", "program": "dft", "known_error": "In our tests on 74 crystals, none a known magnet or with a U, 83 quadrupole couplings lay typically 10% from the measured ones, but small ones can be far off, and in four salts with nearly degenerate d orbitals Fe's Mössbauer splittings were mostly 1.6 to 3 times too large."}, "notes": ["The gradients are for atoms at rest. Vzz is the tensor's principal value of largest size. A coupling is the size of eQVzz/h, for the isotope's tabulated quadrupole moment Q (Stone, IAEA, INDC(NDS)-0833, 2021).", "The gradients are those of the magnetic state, whose order, uneven filling of the orbitals or slight distortion can give a site a gradient or an asymmetry that the structure's symmetry forbids. Where it makes a site's atoms differ, the largest is given. An NQR line leaves out the hyperfine field of that order, which would split it.", "The remaining notes are on the crystal's structure and ground state.", "r²SCAN can choose the wrong magnetic order, or give one to a crystal that really has none."], "caution": "The crystal's structure or ground state is in some doubt; see the notes after the results.", "values": {"sites": {"Rb": {"Vzz_1e21_V_per_m2": -2.02, "asymmetry": 0.01, "isotope": "87Rb", "quadrupole_coupling_size_MHz": 6.52, "highest_NQR_line_MHz": 3.26}, "Cu": {"Vzz_1e21_V_per_m2": 0.06, "asymmetry": 0.05, "Vzz_axis": "along c", "isotope": "63Cu", "quadrupole_coupling_size_MHz": 0.32, "highest_NQR_line_MHz": 0.16}, "Mn": {"Vzz_1e21_V_per_m2": 1.79, "asymmetry": 0.0, "isotope": "55Mn", "quadrupole_coupling_size_MHz": 14.3, "highest_NQR_line_MHz": 4.28}, "S": {"Vzz_1e21_V_per_m2": 2.4, "asymmetry": 0.03, "isotope": "33S", "quadrupole_coupling_size_MHz": 4.03, "highest_NQR_line_MHz": 2.02}}}, "structure": {"cell": {"a": 3.961, "c": 13.666}, "sites": [["Rb", "2a", 0, 0, 0], ["Cu", "2c", 0, 0.5, 0.25], ["Mn", "2d", 0, 0.5, 0.75], ["S", "4e", 0, 0, 0.3491]], "relaxed_in": "r²SCAN", "starting_structure": "a calculated one from the Materials Project"}, "ground_state": {"method": "r²SCAN", "program": "dft", "energy_above_hull_meV_per_atom": 0, "magnetic_order": "antiferromagnetic"}, "notes_on_the_results": {"notes": ["By Löwdin's projections, Cu's d orbitals hold 9.82 electrons, and dxy + dx²−y² − (dxz + dyz)/2 − dz² is −0.02, with z along the axis of Vzz. These counts move charge from anions to cations, so they compare only between sites with like neighbours, and to about 0.03 electron. A positive imbalance makes Vzz more positive, but uneven p orbitals, which aren't counted, often outweigh it.", "The remaining notes are on the crystal's structure and ground state.", "Without a U, the gap in r²SCAN of a compound with moments on an open d shell can be several times too narrow."]}, "run_times": {"this_property": ["r²SCAN single point with electric field gradients (10 atoms, 200 k-points, spin-polarised): 2.1 min on 4 vCPUs (Intel Xeon).", "r²SCAN single point (10 atoms, 200 k-points, spin-polarised): 59 s on 4 vCPUs (AMD EPYC).", "Together these used 12 vCPU-minutes."]}}